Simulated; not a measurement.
{"formula": "ZrCu4Ag", "space_group": "F-43m", "property": "surface energy and work function", "of": {"face": "(1 0 0)", "terminations": ["Ag, with 2 Cu at 0.87 Å beneath it as cut", "2 Cu, with Zr at 0.86 Å beneath it as cut"]}, "method": {"name": "r²SCAN on a slab", "program": "dft", "known_error": "In our r²SCAN tests, work functions were 0.2 eV too low on average and up to 0.7 (37 faces of 16 crystals), and five elements' mean surface energies within 21% of measurement; compounds' are untested."}, "notes": ["The surface stress is rough: in our test on one face of a metal, it went from 0.8 to 1.9 N/m with the mesh and the thickness.", "The cut breaks 25.0 Cu–Ag (2.87 Å), 16.6 Cu–Cu (2.46 Å), 16.6 Zr–Cu (2.88 Å) and 8.3 Zr–Ag (3.00 Å) bonds per nm², for the two new faces together.", "The slab's two sides differ, so its energy and stress are their means, and any pair of numbers is in the order of the terminations.", "The slab is bare and stoichiometric. A learned potential (PET-OMat) chose its cut and starting positions, from which r²SCAN relaxed it, with its middle held. A reconstruction may have been missed, and no other thickness was tried."], "structure": {"cell": {"a": 6.935}, "sites": [["Zr", "4a", 0, 0, 0], ["Cu", "16e", 0.6244, 0.6244, 0.6244], ["Ag", "4c", 0.25, 0.25, 0.25]], "relaxed_in": "r²SCAN", "starting_structure": "a calculated one from the Materials Project", "slab": {"atoms": 30, "thickness_A": 17.3, "surface_cell": {"a": 4.9, "b": 4.9, "gamma": 90.0}}}, "values": {"mean_surface_energy_J_per_m2": 1.78, "work_function_eV": [4.37, 4.5], "mean_tensile_surface_stress_averaged_over_directions_N_per_m": 1.8, "outer_atoms_move_out_from_slab_middle_A": [{"Ag": -0.19}, {"Cu": -0.04}]}, "ground_state": {"method": "r²SCAN", "program": "dft", "energy_above_hull_meV_per_atom": 0, "magnetic_order": "none"}, "notes_on_the_results": {"notes": ["Another cut of this face gives 1.76 J/m²."]}, "run_times": {"this_property": ["The learned potential PET-OMat, first guess at the structure, which DFT may not use (6 atoms): 7 s on 4 vCPUs (Intel Xeon).", "The learned potential PET-OMat, screening and relaxations of candidate slabs, 3 runs (at most 112 atoms): from 35 s (1 face) to 2.0 min (7 faces) on 16 vCPUs, summing to 3.5 min.", "r²SCAN relaxation in a fixed cell (24 atoms, 64 k-points, cell with vacuum, 5 steps): 4 s on one H100 GPU.", "r²SCAN relaxation in a fixed cell, 5 runs (cell with vacuum): from 19 s (24 atoms, 64 k-points, 4 steps) to 2.3 min (60 atoms, 36 k-points, 5 steps) on 16 vCPUs (AMD EPYC), summing to 5.8 min.", "r²SCAN single point, 4 runs (cell with vacuum): from 20 s (24 atoms, 144 k-points) to 77 s (30 atoms, 96 k-points) on 16 vCPUs (AMD EPYC), summing to 3.9 min.", "r²SCAN single point, 5 runs: from 50 s (24 atoms, 144 k-points, cell with vacuum) to 4.5 min (6 atoms, 2,592 k-points) on 4 vCPUs, summing to 11 min.", "r²SCAN single point (60 atoms, 64 k-points, cell with vacuum): 7 s on one H100 GPU.", "Together these used 4.3 vCPU-hours and 11 s of an H100.", "These runs were for 6 cuts of its faces together."]}}